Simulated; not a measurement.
{"formula": "Zr5Sb3S", "space_group": "P6_3/mcm", "property": "surface energy and work function", "of": {"face": "(0 0 0 1)", "termination": "half a plane of Zr2S, with Zr3Sb3 at 1.52 Å beneath it as cut"}, "method": {"name": "r²SCAN on a slab", "program": "dft", "known_error": "In our r²SCAN tests, work functions were 0.2 eV too low on average and up to 0.7 (37 faces of 16 crystals), and five elements' mean surface energies within 21% of measurement; compounds' are untested."}, "notes": ["The surface stress is rough: in our test on one face of a metal, it went from 0.8 to 1.9 N/m with the mesh and the thickness.", "The cut leaves half of one plane on each side, and a face that ends in a whole plane can have very different values.", "The cut breaks 22.6 Zr–Zr (3.04 to 3.71 Å), 19.3 Zr–Sb (3.01 to 3.29 Å) and 4.8 Zr–S (2.61 Å) bonds per nm², for the two new faces together.", "The slab is bare and stoichiometric. A learned potential (PET-OMat) chose its cut and starting positions, from which r²SCAN relaxed it. A reconstruction may have been missed, and no other thickness was tried.", "The values leave out spin–orbit coupling."], "values": {"surface_energy_J_per_m2": 1.16, "work_function_eV": 3.38, "tensile_surface_stress_averaged_over_directions_N_per_m": 1.2, "outer_atoms_move_out_from_slab_middle_A": {"Zr": -0.28, "S": -0.06}}, "structure": {"cell": {"a": 8.463, "c": 6.089}, "sites": [["Zr", "4d", "1/3", "2/3", 0], ["Zr", "6g", 0.2507, 0, 0.25], ["Sb", "6g", 0.6022, 0, 0.25], ["S", "2b", 0, 0, 0]], "relaxed_in": "r²SCAN", "starting_structure": "a calculated one from the Materials Project", "slab": {"atoms": 72, "thickness_A": 12.2, "surface_cell": {"a": 8.46, "b": 14.66, "gamma": 90.0}}}, "ground_state": {"method": "r²SCAN", "program": "dft", "energy_above_hull_meV_per_atom": 0, "magnetic_order": "none"}, "notes_on_the_results": {"notes": ["Another cut of this face gives 1.28 J/m², as the mean of its two sides."]}, "run_times": {"this_property": ["The learned potential PET-OMat, first guess at the structure, which DFT may not use (18 atoms): 10 s on 4 vCPUs (Intel Xeon).", "The learned potential PET-OMat, screening and relaxations of candidate slabs, 3 runs (at most 112 atoms): from 75 s (1 face) to 4.6 min (12 faces) on 16 vCPUs (AMD EPYC), summing to 7.1 min.", "r²SCAN relaxation in a fixed cell, 3 runs (cell with vacuum): from 24 s (36 atoms, 30 k-points, 4 steps) to 4.9 min (90 atoms, 12 k-points, 6 steps) on 16 vCPUs (AMD EPYC), summing to 7.2 min.", "r²SCAN relaxation in a fixed cell (36 atoms, 25 k-points, cell with vacuum, 5 steps): 99 s on 4 vCPUs (Intel Xeon 6975P-C).", "r²SCAN single point, 5 runs: from 34 s (18 atoms, 567 k-points) to 2.7 min (90 atoms, 24 k-points, cell with vacuum) on 16 vCPUs, summing to 5.8 min.", "r²SCAN single point (18 atoms, 648 k-points): 7 s on one H100 GPU.", "r²SCAN single point, 2 runs: 32 s (18 atoms, 539 k-points) and 72 s (36 atoms, 49 k-points, cell with vacuum) on 4 vCPUs (AMD EPYC 9R45).", "Together these used 5.6 vCPU-hours and 7 s of an H100.", "These runs were for 4 cuts of its faces together."]}}